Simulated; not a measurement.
{"formula": "SrSn(PO4)2", "space_group": "C2/c", "property": "point defect", "of": {"defect": "Pm on Sr's site"}, "method": {"name": "r²SCAN supercell at one k-point, searched from several starting structures in PBEsol, corrected for its size, and set against HSE06's band edges, with the 4f electrons of Pm held in the core, as many as Pm³⁺ has", "program": "VASP 6.6.1, with our DFT code for the band edges and the permittivity, and pydefect 0.10.1 for the correction", "known_error": "This sort of defect wasn't checked systematically, but donors' levels deeper than 0.1 eV were 0.4 eV from measured ones on average, and anion vacancies' 0.6 eV; any level at which the 4f shell of Pm gains or loses an electron is missing, and so is any charge that needs one; formation energies were 0.5 eV off for Schottky and Frenkel pairs, nearly all in halides, and a like calculation of neutral oxygen vacancies was 0.8 eV off."}, "notes": ["Charges from +1 to −1 were calculated, in a supercell of 96 atoms whose images lie 9.7 Å apart. There, at one mean-value k-point, away from Γ, VASP relaxed eleven defect structures with PBEsol, and then, with r²SCAN, the best at each charge that the defect held. A relaxation stops, often at its first step in the second functional, once it is predicted to gain under 4 meV more in the first or 8 meV in the second, and that gain is counted. One that runs out of steps may have up to 50 meV left. The size correction (after Kumagai and Oba) uses a static permittivity of 6.5 to 9.5 by axis.", "This Pm has its usual valence at a charge of +1, so at −1 the last electrons may be trapped on the host's atoms beside it. Only the nearest neighbours are listed, so longer bonds may be left out.", "The remaining notes are on the crystal's structure and ground state.", "The gap in r²SCAN is typically 20 to 30% too narrow, by our tests."], "caution": "Some of these results are doubtful; see the notes after them.", "values": {"stable_charges": null, "transition_levels": null, "formation_energy_with_fermi_level_at_valence_band_top_eV": null, "formation_energy_with_fermi_level_in_mid_gap_eV": null}, "structure": {"cell": {"a": 16.746, "b": 5.24, "c": 8.133, "beta": 115.98}, "sites": [["Sr", "4e", 0, 0.6796, 0.25], ["Sn", "4c", 0.25, 0.25, 0], ["P", "8f", 0.1416, 0.2383, 0.258], ["O", "8f", 0.0513, 0.2801, 0.1012], ["O", "8f", 0.1416, 0.0197, 0.8544], ["O", "8f", 0.1584, 0.459, 0.3983], ["O", "8f", 0.2209, 0.2297, 0.2127]], "relaxed_in": "r²SCAN", "starting_structure": "a measured one from the Crystallography Open Database"}, "ground_state": {"method": "r²SCAN", "program": "our DFT code", "energy_above_hull_meV_per_atom": 0, "magnetic_order": "none"}, "notes_on_the_results": {"notes": ["The band edges are HSE06's, by our DFT code, 5.8 eV apart. Aligned by the mean electrostatic potential, HSE06's valence-band top lies 0.84 eV below r²SCAN's, and its conduction-band bottom 0.30 eV above r²SCAN's, whose gap is 4.69 eV with the supercell's settings. These values leave out spin–orbit coupling, which hardly changes the ground state's gap. Unless it is said below, a deep level stays put while those edges move, so its depth changes by that edge's shift.", "The defect's levels aren't settled, since at a charge of 0 a run didn't finish or didn't settle.", "The study goes on without counting those runs of the defect, so none of the numbers below is settled. The perfect crystal itself may gain by the distortion that one of the defect's states sets off. As the Fermi level rises through the gap, the defect's charge goes from +1 to −1. (+1/−1) lies 4.56 eV above the valence-band top and 1.26 eV below the conduction-band bottom. It takes more than one electron at once (negative U), and there the charge 0 lies 0.46 eV higher.", "At a charge of +1, it has 8 O at 2.45 to 2.62 Å, where Sr had 8 O at 2.61 to 2.74 Å. At a charge of −1, it has 8 O at 2.25 to 2.80 Å, where Sr had 8 O at 2.61 to 2.74 Å, and 3 O atoms have moved 0.8 Å off their sites.", "Formation energy, not settled: 0.21 eV with the Fermi level in mid-gap (−2.70 eV at the valence-band top and 0.60 eV at the conduction-band bottom), under the conditions of growth that favour the defect most, with chemical potentials, counted from the elements at 0 K, of −7.09 eV for Pm and −5.65 eV for Sr, in equilibrium with solid PmPO₄ (structure by analogy) and solid SnPO₄ (structure by analogy). Where the energy is below zero, the defect would form until it had moved the Fermi level.", "At a charge of −1 the defect can capture a hole from the valence-band top, which frees 4.11 eV. Its luminescence isn't settled, since its levels aren't, so these numbers are only for information. The atoms then move, by 7.6 amu^½ Å in mass-weighted distance, and give 1.48 eV to phonons, so the emission peaks at 2.63 eV. Of that relaxation, 0.24 eV is the correction for the cell's size, mostly for the ions' polarisation beyond it. The motion and its forces are only those within the cell. By the forces that set off that motion, the phonons' mean energy is 63 meV, and so the Huang–Rhys factor is 23. That makes the band 0.72 eV wide at half its height in the cold, and 0.79 eV at 300 K. The two states' parabolas cross 1.2 eV up, which is the classical barrier to capture without light. Any error in HSE06's gap passes into these energies. This capture is at the level (0/−1), 4.11 eV above the valence-band top and 1.72 eV below the conduction-band bottom. That isn't among the levels above, since the state at a charge of 0 misses being stable by 0.46 eV where it comes nearest. In that state, with one unpaired electron and 50% of the atoms' spin on one Sn, it has 8 O at 2.37 to 2.71 Å, where Sr had 8 O at 2.61 to 2.74 Å.", "At a charge of 0 at least one starting structure didn't settle, or rearranged the whole cell, and is left out. The 4f electrons of Pm are held in the core, so any band edge, level or trapping that they would bring is left out."]}, "run_times": {"this_property": ["Our DFT code, r²SCAN single point (24 atoms, 36 k-points): 17 s on 4 vCPUs (AMD EPYC).", "Our DFT code, HSE06 single point (24 atoms, 16 k-points): 40 s on 16 vCPUs (AMD EPYC).", "Our DFT code, r²SCAN single point with band energies (24 atoms, 72 k-points, bands at 4 k-points): 8 s on 16 vCPUs (AMD EPYC).", "Our DFT code, r²SCAN DFPT Γ-point phonons, permittivity and Born charges with their ground state (24 atoms, 36 k-points, further k-points of its own for the field's response): 44 s on 16 vCPUs (AMD EPYC).", "pydefect, finite-size charge corrections, 11 runs: 2 to 5 s each on 4 vCPUs, summing to 35 s.", "Its runs, timed or not, include those on the perfect crystal, and any on an element, but not those behind its hull of competing phases."]}}